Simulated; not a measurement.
{"formula": "Ba8PtIn2", "space_group": "C2/m", "property": "orbital make-up of the electronic states", "method": {"name": "r²SCAN, with Löwdin's projections of the states", "program": "our DFT code", "known_error": "In our tests on 61 crystals, our DFT code and VASP agreed within 0.05 eV on a centre and 1 point on a share nine times in ten, but another choice of orbitals often changes a share by 10 to 60% of itself, and typically moves a centre by 0.1 eV, or by 0.3 for an early metal's d and 0.7 for a metal's p."}, "notes": ["Our DFT code projects the states on free atoms' orbitals, made orthogonal by Löwdin's method, and our own script averages over energy, so counts and shares are approximate.", "A shell's centre is the mean energy of the middle 80% of its filled states, over all its element's atoms, and its marks are the means around their 10% and 90% points. Its count includes its share of the bonds, so a formally empty shell has one too.", "Energies are from the Fermi level, and states are counted down to −12 eV, or −17 for Ba 5p, In 5s and In 5p. A shell may have gaps between its marks, so its centre is a mean and needn't be a level. Weight in a distant band can pull a mark far out, and the centre too.", "Densities of states are of both spins, and are converged to about 5%, except beside narrow peaks and in dips. Those at the Fermi level are averaged over about 0.1 eV, so beside a steep edge they take in its tail.", "The rest of the states lies in shells that aren't named, such as most elements' outer s, or in no orbital, as between the atoms. Most metals' empty p shells aren't projected on, so their neighbours' counts and shares take in part of that weight.", "The empty d shell of Ba is projected on for the shares, and not for the counts.", "The d shell of Ba is wide enough to take in part of the neighbours' states, so its weight at the Fermi level can be too high.", "These states are calculated without spin–orbit coupling, which would split Ba 5p, In 5p and Pt 5d."], "caution": "The crystal's structure or ground state is in some doubt; see the notes after the results.", "values": {"filled_shells": {"Ba 5p": {"electrons_per_atom": 6.0, "centre_eV": -14.47, "lower_mark_eV": -14.9, "upper_mark_eV": -14.1}, "Pt 5d": {"electrons_per_atom": 9.5, "centre_eV": -2.75, "lower_mark_eV": -2.9, "upper_mark_eV": -2.6}, "In 5s": {"electrons_per_atom": 1.7, "centre_eV": -4.89, "lower_mark_eV": -5.1, "upper_mark_eV": -4.1}, "In 5p": {"electrons_per_atom": 3.6, "centre_eV": -0.81, "lower_mark_eV": -2.6, "upper_mark_eV": -0.3}}, "states_at_the_fermi_level_per_eV_per_atom": 0.72, "mean_states_per_eV_per_atom_in_ranges_from_the_fermi_level": {"−1.5 to 0 eV": 0.89, "−0.3 to 0 eV": 0.74, "0 to 0.3 eV": 0.85, "0 to 1.5 eV": 1.21}, "shares_at_the_fermi_level_percent": {"Ba 5d": 68, "In 5p": 15, "Pt 5d": 1, "the rest": 16}, "states_at_the_fermi_level_per_eV_per_atom_of_its_element": {"Ba 5d": 0.67, "Pt 5d": 0.1, "In 5s": 0.018, "In 5p": 0.58}}, "structure": {"cell": {"a": 20.993, "b": 6.031, "c": 7.996, "beta": 108.59}, "sites": [["Ba", "4i", 0.095, 0, 0.4], ["Ba", "4i", 0.1486, 0, 0.9465], ["Ba", "4i", 0.286, 0, 0.7146], ["Ba", "4i", 0.4768, 0, 0.2073], ["Pt", "2a", 0, 0, 0], ["In", "4i", 0.3193, 0, 0.2984]], "relaxed_in": "r²SCAN", "starting_structure": "a calculated one from the Alexandria database"}, "ground_state": {"method": "r²SCAN", "program": "our DFT code", "energy_above_hull_meV_per_atom": 64, "magnetic_order": "ferromagnetic", "kind_of_order_is_decided_in_this_method": false}, "notes_on_the_results": {"notes": ["Within 1.5 eV of the Fermi level the density of states, per eV and atom and averaged over about 0.1 eV, is highest (1.85) at +1.45 eV. Within 1.5 eV of the Fermi level it is lowest (0.58) at −1.05 eV.", "The remaining notes are on the crystal's structure and ground state.", "The magnetic order is undecided, since a rougher run with opposed spins, which are slight within the atomic spheres, ended near or below parallel spins and wasn't followed up. DFT often gives a metal weak moments that the real one lacks, so this one's may not be real."]}, "run_times": {"this_property": ["Our DFT code, r²SCAN single point with density of states, 2 runs (11 atoms, 180 k-points, 1,296-point k-mesh for the density of states, spin-polarised): 7.5 to 17 min each on 16 vCPUs.", "Of these, the runs added for the analysis of the shells (methods run: r²SCAN) used 4.5 vCPU-hours.", "Of these, the runs added for the analysis of the Fermi level (methods run: r²SCAN) used 2.0 vCPU-hours.", "A calculation may also rest on runs that weren't added for it."]}}